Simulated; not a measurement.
{"reaction": "Zn(OH)2 → Zn(OH) + OH", "what": "Loss of OH from dihydroxozinc as a radical, in the gas", "ligands": {"OH": "hydroxo"}, "about": "Each species is calculated as one uncharged molecule in vacuum, in its lowest form found, whatever its form in a real solid, liquid or vapour. Molecules are chosen to fill series, and some have never been made.", "series": ["Loss of OH from M(OH)2 as a radical, in the gas", "Loss of X from Zn(OH)X as a radical, in the gas", "Loss of X from ZnX2 as a radical, in the gas", "Loss of OH from Zn(OH)Z as a radical, in the gas"], "method": {"program": "The DFT code, in Gaussian basis sets, with all electrons and scalar relativity (X2C).", "structures": "Shapes, conformers and spins were searched with the learned potential OrbMol-v2. The lowest few of each spin were then relaxed in PBE0-D3(BJ), which also gave the harmonic vibrations. That used x2c-TZVPPall on C and H, and the energies' basis on other atoms.", "energies": "Single points on those structures, each with a search for lower electronic states, in x2c-TZVPPall (quadruple zeta from K on) with added diffuse functions, and with no counterpoise correction. Open shells are unrestricted, and so is a singlet where that lowers it. Each species has the spin that is lowest in ωB97M-V, which is the main method. ωB97M(2) is a double hybrid.", "CCSD(T)": "On restricted Hartree–Fock orbitals, in x2c-TZVPPall, plus MP2's change on going to x2c-QZVPPall with added diffuse functions. Hf to Hg instead have cc-pwCVTZ-PP and cc-pwCVQZ-PP, with core potentials. The valence is correlated, with any shells just under it, and the rest is frozen. It isn't extrapolated to a complete basis.", "thermal_terms": "An ideal gas at 1 bar, of rigid rotors with PBE0-D3(BJ)'s unscaled harmonic vibrations. The entropy of modes under about 100 cm⁻¹ is damped by Grimme's formula. Only one conformer counts, so entropies and free energies of floppy molecules are rough. All the methods share these terms, and the spin–orbit shift.", "charges_and_bond_orders": "Intrinsic charges and spin populations come from the DFT code's own form of intrinsic atomic orbitals, and bond orders are Wiberg–Mayer indices in similar orbitals.", "spin_orbit_coupling": "Only degenerate radicals' first-order lowering is counted, from their PBE0 orbitals, or for a free atom from the DFT code's built-in PBE atom."}, "check_against_measurements": "This reaction counts as unchecked, as the check had too few cases like it. On 36 measured main-group bond enthalpies (nearly all to H, halogens or alkyls, and none of them to Ga or In), ωB97M-V is off by a mean of 10 kJ/mol (3.1%), and passes the marks that were set beforehand.", "check_of_the_search": "Of 139 random reactions that were searched again, with 2.5 times the effort and other random starts, 0 of 263 species and 2 of 32 saddles came out over 4 kJ/mol lower. The largest fall in a barrier was 41 kJ/mol (13%). The reaction enthalpies moved by a mean of 0.1 kJ/mol (0.04%). That leaves out 1 whose repeat hadn't ended.", "products_less_reactants": {"enthalpy_at_298_K_kJ_per_mol": {"ωB97M-V": 410.1, "PBE0-D3(BJ)": 395.6, "r²SCAN-D4": 399.8, "ωB97M(2)": 415.2, "CCSD(T)": 421.5}, "agreement": "The 5 values agree on its sign. They span 26 kJ/mol, or 6% of ωB97M-V's.", "its_parts_kJ_per_mol": {"ωB97M-V electronic energy": 421.0, "spin–orbit shift": -0.8, "PBE0-D3(BJ) zero-point energy": -14.2, "heating to 298 K": 4.1}, "PBE0-D3(BJ)_entropy_at_298_K_J_per_mol_K": 145, "ωB97M-V_Gibbs_energy_at_1_bar_kJ_per_mol": {"298 K": 367, "500 K": 337, "700 K": 308}, "D3(BJ)_dispersion's_part_of_PBE0's_value_kJ_per_mol": 1.9}, "the_broken_bond_in_PBE0-D3(BJ)": {"ligand": "OH", "distances_Å": {"Zn–O": 1.754}, "bond_order": 0.51, "relaxed_force_constant_N_per_m": 377, "ligand's_intrinsic_charge_e": -0.71, "ligand's_Bader_charge_e": -0.61, "electronic_energy_to_part_the_unrelaxed_fragments_kJ_per_mol": 409, "their_relaxation_afterwards_kJ_per_mol": {"the rest": -3, "the ligand": 0}}, "ceilings_on_the_rate": {"method": "A rough ceiling, as no path was searched: the equilibrium constant, times the rate at which the two products would rejoin if every collision of hard spheres 5 Å across did so, and at most kT/h. A barrier to rejoining, a change of spin or the need to line up makes the real rate lower, perhaps by powers of ten. It's the forward rate alone, in the high-pressure limit, so a small molecule at a reactor's pressure can be far slower, and a surface far faster. The rates aren't checked against measurements, and an error of 10 kJ/mol changes one 8-fold at 300 °C. The methods share their entropies, whose error can be tenfold too, and isn't in the spread.", "200 °C": {"log10_of_the_rate_per_s": {"ωB97M-V": -27.7, "PBE0-D3(BJ)": -26.1, "r²SCAN-D4": -26.5, "ωB97M(2)": -28.2, "CCSD(T)": -28.9}, "spread_across_methods_in_powers_of_ten": 2.9, "in_ωB97M-V": {"set_by": "the products' parting", "ΔH_kJ_per_mol": 410, "log10_of_the_prefactor_of_exp(−ΔH/RT)_per_s": 17.6}}, "300 °C": {"log10_of_the_rate_per_s": {"ωB97M-V": -19.8, "PBE0-D3(BJ)": -18.5, "r²SCAN-D4": -18.9, "ωB97M(2)": -20.3, "CCSD(T)": -20.9}, "spread_across_methods_in_powers_of_ten": 2.4, "in_ωB97M-V": {"set_by": "the products' parting", "ΔH_kJ_per_mol": 409, "log10_of_the_prefactor_of_exp(−ΔH/RT)_per_s": 17.5}}, "400 °C": {"log10_of_the_rate_per_s": {"ωB97M-V": -14.3, "PBE0-D3(BJ)": -13.2, "r²SCAN-D4": -13.5, "ωB97M(2)": -14.7, "CCSD(T)": -15.2}, "spread_across_methods_in_powers_of_ten": 2.0, "in_ωB97M-V": {"set_by": "the products' parting", "ΔH_kJ_per_mol": 408, "log10_of_the_prefactor_of_exp(−ΔH/RT)_per_s": 17.4}}}, "species": [{"species": "Zn(OH)2", "name": "dihydroxozinc", "formula": "H2O2Zn", "spin": "singlet", "starts_relaxed": {"by the learned potential": 32, "by DFT, until clearly higher": 3}, "in_PBE0-D3(BJ)": {"bonds_to_the_centre": [{"ligand": "OH", "count": 2, "distances_Å": {"Zn–O": 1.754}, "bond_order": 0.51, "relaxed_force_constant_N_per_m": 377, "ligand's_intrinsic_charge_e": -0.71}], "angles_degrees": {"O–Zn–O": [175]}, "centre's_charge_e": {"intrinsic": 1.43, "Bader": 1.22}, "dipole_moment_D": 1.75, "highest_filled_level_eV": -8.49, "orbital_gap_eV": 7.27, "zero_point_energy_kJ_per_mol": 67.9, "entropy_at_298_K_J_per_mol_K": 291, "strongest_harmonic_infrared_bands_[cm⁻¹,km/mol]": [[143, 111], [175, 13], [770, 201], [810, 59], [3922, 114]], "atoms_Å": "Zn 0.000 0.000 0.000; O 0.175 -0.076 -1.744; H 0.634 0.669 -2.132; O -0.124 -0.075 1.748; H -0.947 0.261 2.105"}}, {"species": "Zn(OH)", "name": "hydroxozinc", "formula": "HOZn", "spin": "doublet", "⟨S²⟩_in_ωB97M-V": 0.754, "starts_relaxed": {"by the learned potential": 8, "by DFT, until clearly higher": 3}, "in_PBE0-D3(BJ)": {"bonds_to_the_centre": [{"ligand": "OH", "count": 1, "distances_Å": {"Zn–O": 1.813}, "bond_order": 0.51, "relaxed_force_constant_N_per_m": 268, "ligand's_intrinsic_charge_e": -0.77}], "centre's_charge_e": {"intrinsic": 0.77, "Bader": 0.61}, "centre's_intrinsic_spin_population": 0.77, "dipole_moment_D": 1.92, "highest_filled_level_eV": -6.28, "orbital_gap_eV": 3.16, "zero_point_energy_kJ_per_mol": 31.2, "entropy_at_298_K_J_per_mol_K": 252, "strongest_harmonic_infrared_bands_[cm⁻¹,km/mol]": [[592, 68], [734, 35], [3886, 44]], "atoms_Å": "Zn 0.000 0.000 0.000; O -0.788 1.020 -1.275; H -0.180 1.627 -1.703"}}, {"species": "OH", "name": "hydroxyl radical", "formula": "HO", "smiles": "[OH]", "spin": "doublet", "⟨S²⟩_in_ωB97M-V": 0.753}], "run_times": ["search over shapes, conformers and spins, with the learned potential OrbMol-v2, 3 runs (2 to 5 atoms): 14 to 25 s each on 4 vCPUs (AMD EPYC, Intel Xeon).", "PBE0-D3(BJ) relaxations and vibrations, in the DFT code, 3 runs (2 to 5 atoms): 5 to 146 s each on 4 vCPUs (AMD EPYC).", "single points in four functionals, with PBE0's charges and bond orders, in the DFT code, 3 runs (2 to 5 atoms): 8 to 46 s each on 4 vCPUs (AMD EPYC).", "CCSD(T) in a triple-zeta basis, and MP2 in a quadruple-zeta one, in the DFT code (5 atoms): 17 s on 8 vCPUs (AMD EPYC).", "CCSD(T) in a triple-zeta basis, and MP2 in a quadruple-zeta one, in the DFT code, 2 runs (2 to 3 atoms): 3 to 15 s each on 4 vCPUs (AMD EPYC).", "PBE0-D3(BJ) single points of the two unrelaxed fragments, in the DFT code (3 atoms): 7 s on 4 vCPUs (AMD EPYC)."]}